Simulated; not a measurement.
{"formula": "ScH2Cl3", "space_group": "P6_3/mmc", "property": "relaxed structure and formation energy", "method": {"name": "r²SCAN+rVV10", "program": "dft", "known_error": "On molecular and organic crystals with hydrogen in our tests, none with a Hubbard U, it put 14 formation energies 0.1 eV per atom below their measured enthalpies, and made volumes 5% too small, on average. Its competing phases and elements may have used any of our builds. Put on one zero, their energies agreed within 0.13 meV per atom in nine of ten, but about one magnetic run in fifty ended in another state."}, "notes": ["A learned potential took the relaxation's first steps, and DFT finished it. No distortion of lower symmetry was looked for, except any that an order of spins or orbitals brings, so the crystal may be unstable against one.", "The hull is built from a list of measured and predicted phases of these elements, in the same method. Most of those were relaxed by a learned potential and then loosely by DFT, which in a few left the potential's cell as it was.", "In our tests the cohesive energies of 22 transition metals missed by 0.4 eV per atom on average, and a compound carries its elements' errors in proportion.", "The formation energy leaves out zero-point energy, which matters with so much hydrogen.", "The formation energy is relative to hcp Sc (ferromagnetic in r²SCAN+rVV10, unlike the real metal; the moments lower that metal by about 40 meV per Sc atom), H₂ molecules and Cl₂ molecules.", "Our list of phases has no other structure of this formula, so none was compared.", "The gap of a halide in r²SCAN+rVV10 is typically 25 to 35% too narrow, by our tests."], "values": {"formation_energy_eV_per_atom": -1.613, "energy_above_hull_meV_per_atom": 62, "cohesive_energy_eV_per_atom": 3.75, "band_gap_eV": 2.9, "gap_is_direct": true, "least_direct_gap_eV": 2.9, "density_g_per_cm3": 1.89, "volume_Å3_per_atom": 22.45, "magnetic_order": "none", "dimensions_of_bonding": 1, "is_polar": false, "nearest_neighbours_Å": {"H–H": 0.74, "Sc–Cl": 2.49}, "neighbours": {"Sc": "6 Cl at 2.49 Å [ScCl₆ octahedron, angles 84 to 96°]", "H": "1 H at 0.74 Å", "Cl": "2 Sc at 2.49 Å (79° apart)"}, "shortest_distances_of_other_pairs_Å": {"Sc–Sc": 3.19}, "lowest_mixture_of_other_formulas": [{"formula": "ScCl3", "space_group": "R-3", "share_of_atoms": 0.667, "formation_energy_eV_per_atom": -2.51, "structure_is_from": "the Materials Project"}, {"formula": "H2", "space_group": "I4/mmm", "share_of_atoms": 0.333, "formation_energy_eV_per_atom": -0.004, "structure_is_from": "the Materials Project"}], "energy_above_that_mixture_meV_per_atom": 62}, "structure": {"cell": {"a": 6.985, "c": 6.376}, "sites": [["Sc", "2a", 0, 0, 0], ["H", "4f", "1/3", "2/3", 0.1916], ["Cl", "6h", 0.8414, 0.6828, 0.25]], "relaxed_in": "r²SCAN+rVV10", "before_relaxation": {"source": "a calculated one from the Alexandria database", "space_group": "P6_3/mmc", "cell": {"a": 7.386, "c": 6.433}, "sites": [["Sc", "2a", 0, 0, 0], ["H", "4f", "1/3", "2/3", 0.1916], ["Cl", "6h", 0.8494, 0.6988, 0.25]]}}, "notes_on_the_results": {"notes": ["Through its 6 Cl, Sc shares faces with 2 Sc.", "The strongest bonds, judged by their lengths, form chains and separate H₂ groups, and the shortest contact between those is H–Cl at 3.51 Å. Between atoms other than H it is Cl–Cl at 3.66 Å.", "No moments survive from a start with parallel spins.", "The band gap is direct, at Γ."]}, "run_times": {"relaxation_and_ground_state": ["The learned potential PET-MAD, first guess at the structure, which DFT may not use (12 atoms): 11 s on 4 vCPUs (AMD EPYC).", "r²SCAN+rVV10 single point (12 atoms, 4×4×4 k-mesh, spin-polarised): 14 s on 4 vCPUs (Intel Xeon).", "r²SCAN+rVV10 relaxation (12 atoms, 4×4×4 k-mesh, 8 steps): 21 s on 4 vCPUs (Intel Xeon).", "r²SCAN+rVV10 relaxation (12 atoms, 162 k-points, 2 steps): 3 s on 16 vCPUs (AMD EPYC).", "r²SCAN+rVV10 single point with band energies, 2 runs (12 atoms, 4×4×4 k-mesh): 12 s (bands at 3 k-points) and 20 s (bands at 40 k-points) on 4 vCPUs (Intel Xeon).", "Together these used 6.0 vCPU-minutes."]}}